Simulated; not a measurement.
{"formula": "NiPdPt2", "space_group": "P4/mmm", "property": "magnetocrystalline anisotropy and orbital moments", "method": {"name": "r²SCAN with spin–orbit coupling, in the projected form, by second variation, summed by tetrahedra", "program": "dft", "known_error": "On 20 ferromagnetic metals in our tests, given their measured structures and orders, it had the measured easy direction for 16 and the anisotropy constant within a factor of two for 10, but another order can reverse its sign. r²SCAN has no unique form for spins that can tilt. On 60 random magnets with small cells, in the DFT code but with smearing, older PAW data and coarser k-meshes, the spin–orbit part in its multicollinear form, which we trust less, differed from the projected form's by a median of 21%, and had the other sign for 6. In the projected form, second variation came within 10% of self-consistent runs for 56 of the 58 of those that had both."}, "notes": ["The anisotropy field is 2K/M, the magnetic hardness is √(K/μ₀M²), and the bound on the energy product is for a coercivity as large as that field.", "With so heavy an element, second variation can be a third off a self-consistent result.", "The anisotropy is for 0 K, and includes the dipolar energy. We haven't tested the orbital moments against measurements.", "The remaining notes are on the crystal's structure and ground state.", "r²SCAN can give a metal moments that are too large, or that the real one lacks, and can choose the wrong order."], "structure": {"cell": {"a": 2.739, "c": 7.534}, "sites": [["Ni", "1a", 0, 0, 0], ["Pd", "1b", 0, 0, 0.5], ["Pt", "2h", 0.5, 0.5, 0.2294]], "relaxed_in": "r²SCAN", "starting_structure": "a calculated one from the Alexandria database"}, "values": {"anisotropy_constant_MJ_per_m3": 1.43, "anisotropy_energy_meV_per_magnetic_atom": 0.5, "easy_axis": "c", "direction_is_clear_of_the_k_point_error": true, "anisotropy_field_T": 8.6, "magnetic_hardness_parameter": 3.21, "bound_on_the_energy_product_kJ_per_m3": 35, "spin_magnetisation_T": 0.42, "orbital_moments_μB": {"spins along c": {"Ni": 0.019, "Pd": 0.025, "Pt": 0.088}, "spins along a": {"Ni": -0.003, "Pd": -0.005, "Pt": 0.124}}}, "ground_state": {"method": "r²SCAN", "program": "dft", "energy_above_hull_meV_per_atom": 0, "magnetic_order": "ferromagnetic"}, "notes_on_the_results": {"notes": ["Spin–orbit coupling is added to the collinear state by second variation. In r²SCAN the spin moments within atomic spheres are Ni 1.12, Pd 0.26, Pt 0.38 μB. The magnetic atoms are taken to be those of Ni.", "The easy axis is c. Spins at right angles to it, along a, cost 0.50 meV per magnetic atom more, so K = 1.43 MJ/m³, to within about 0.33 from the k-points and how they are summed.", "In meV per magnetic atom, the energy along a less that along c is made of +0.52 from spin–orbit coupling in second variation with smearing, −0.01 from removing the smearing and −0.01 from the dipolar fields between the atoms (without a sample's shape). Half the change in each element's spin–orbit energy is Ni +0.14, Pd −0.15, Pt +0.18. That splits what two elements cause together equally between them, and would add up to the first part if second order were exact. Here the shares add up to +0.17, which is far from it, so they are at best a rough guide to which element causes the anisotropy.", "Orbital moments are means over a site's atoms, projected on orthogonalised (Löwdin) atomic orbitals, in second variation, and positive where parallel to the atom's spin.", "The dipolar part is summed over the spin density of the run without spin–orbit coupling. It leaves out each atom's field on itself, taking an atom to be all the points that lie nearest to it.", "In its projected form, r²SCAN sees the spin density only along the direction that is being tested, so a tilt of the spins away from that direction has no exchange field.", "By the DFT code's own check, second variation's spin–orbit part may be off even in sign, through terms of higher order in the coupling or too coarse a k-mesh.", "The finest k-mesh has 26,460 points. The directions' energies are summed on it by tetrahedra, which have no smearing but converge more slowly with the k-mesh. The density, the spin and orbital moments and the elements' shares have a Gaussian smearing of 0.1 eV. The PAW data and the cutoff, of 627 eV, are the defaults of the DFT code."]}, "run_times": {"this_property": ["r²SCAN single point (4 atoms, 980 k-points, spin-polarised): 38 s on 4 vCPUs (Intel Xeon).", "NumPy and SciPy, dipolar sum over the spin density: 5 s on 4 vCPUs (Intel Xeon).", "r²SCAN single point with force-theorem magnetic anisotropy, continued from the converged state, 2 runs (4 atoms, 980 k-points, spin-polarised): 4.4 min (7,840-point k-mesh for the non-self-consistent bands) and 8.7 min (26,460-point k-mesh for the non-self-consistent bands) on 4 vCPUs (Intel Xeon).", "Together these used 55 vCPU-minutes."]}}